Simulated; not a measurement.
{"formula": "BaCO3", "space_group": "Pnma", "property": "relaxed structure and ground state", "method": {"name": "PBEsol", "program": "VASP 6.6.1", "in_general": "The crystal is relaxed with density functional theory in VASP, a plane-wave PAW code, using PBEsol, a GGA functional, with spin. DFT starts from a learned potential's guess (PET-MAD or PET-OMat) where that lies near the starting structure, and from the starting structure too where the guess goes far. A few collinear magnetic orders are tried wherever a moment survives, and the relaxation keeps the starting symmetry unless such an order lowers it. All this is at 0 K, for perfectly ordered crystals, without zero-point energy, spin–orbit coupling, a Hubbard U or long-range dispersion forces. VASP gives the energies, forces and stresses, and our own optimiser moves the atoms and the cell, with the stress corrected for the finite cutoff."}, "values": {"volume_Å3_per_atom": 14.93, "density_g_per_cm3": 4.39, "formation_energy_eV_per_atom": -2.361, "band_gap_eV": 4.41, "least_direct_gap_eV": 4.41, "magnetic_order": "none"}, "structure": {"cell": {"a": 6.37, "b": 5.287, "c": 8.865}, "sites": [["Ba", "4c", 0.2459, 0.25, 0.0836], ["C", "4c", 0.0817, 0.25, 0.7438], ["O", "4c", 0.0894, 0.25, 0.5979], ["O", "8d", 0.082, 0.0379, 0.8169]], "relaxed_in": "PBEsol", "starting_structure": "a measured one from the Crystallography Open Database", "before_relaxation": {"space_group": "Pnma", "cell": {"a": 6.434, "b": 5.315, "c": 8.904}, "sites": [["Ba", "4c", 0.2456, 0.25, 0.0836], ["C", "4c", 0.0783, 0.25, 0.7444], ["O", "4c", 0.0894, 0.25, 0.5989], ["O", "8d", 0.082, 0.0399, 0.8168]]}}, "measured": ["Measured at an unlisted temperature: a = 6.434 Å, b = 5.315 Å and c = 8.904 Å (Antao and Hassan, The Canadian Mineralogist, 2009; COD 9013804). The relaxed volume is 1.9% smaller. In the measured cell, the relaxed fractional coordinates put every atom within 0.03 Å of its measured place."], "notes_on_the_results": {"notes": ["Relaxed BaCO₃: space group Pnma, 20 atoms in the primitive cell, 14.93 Å³ per atom, 4.39 g/cm³", "Neighbours: Ba has 9 O at 2.72 to 2.85 Å. C has 3 O at 1.29 Å. O1 has 1 C at 1.29 Å and 3 Ba (1 at 2.72 and 2 at 2.85 Å). O2 has 1 C at 1.29 Å and 3 Ba (1 at 2.73, 1 at 2.79 and 1 at 2.82 Å).", "Formation energy: −2.361 eV per atom, from bcc Ba (space group Im-3m), graphite (space group P6_3/mmc) and O₂ molecules.", "Magnetism: no moments survive from a start with parallel spins.", "Band gap (PBEsol): 4.41 eV, direct, at Γ."]}, "run_times": {"this_calculation": ["VASP, PBEsol single point, 2 runs (20 atoms): 55 s (18 k-points, spin-polarised, light settings) and 2.5 min (72 k-points) on 32 vCPUs.", "The learned potential PET-OMat, finite-difference Hessian to precondition DFT's relaxation (20 atoms): 12 s on 4 vCPUs (AMD EPYC).", "VASP, PBEsol relaxation (20 atoms, 18 k-points, 4 steps): 97 s on 32 vCPUs (AMD EPYC).", "VASP, PBEsol single point with band energies (20 atoms, 36 k-points, bands at 76 k-points): 6.0 min on 32 vCPUs (AMD EPYC).", "Together these used 5.9 vCPU-hours."]}}